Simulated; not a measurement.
{"formula": "N4I", "space_group": "Pna2_1", "property": "plasma frequency and Fermi velocity", "method": {"name": "r²SCAN+rVV10", "program": "The DFT code and BoltzTraP2 26.3.1", "known_error": "In our tests on 28 metals, its plasma frequencies missed the measured ones by 13% in the median and were mostly too high, most of all in the magnets Fe and FeSn, at 1.7 and 2.6 times the measured."}, "caution": "Some of these results are doubtful; see the notes after them.", "structure": {"cell": {"a": 7.967, "b": 11.809, "c": 5.571}, "sites": [["N", "4a", 0.04, 0.0833, -0.0089], ["N", "4a", 0.1028, 0.1289, 0.1364], ["N", "4a", 0.1897, 0.8088, 0.0003], ["N", "4a", 0.2902, 0.263, 0.6686], ["I", "4a", 0.0404, 0.4755, 0.0586]], "relaxed_in": "r²SCAN+rVV10", "starting_structure": "a calculated one from the Alexandria database"}, "values": {"plasma_frequency_eV": null, "rms_fermi_velocity_1e5_m_per_s": null, "resistivity_times_mean_free_path_1e-16_ohm_m2": null}, "ground_state": {"method": "r²SCAN+rVV10", "program": "dft", "energy_above_hull_meV_per_atom": 31, "magnetic_order": "none"}, "notes_on_the_results": {"notes": ["The sums over the Fermi surface are at 300 K, without spin–orbit coupling. The plasma frequency is Drude's, unscreened. All electrons are taken to have one mean free path λ, which isn't calculated. Correlations that make electrons heavier are left out. The figures below failed a check, so they are only a guide, and aren't given as values.", "The plasma frequency is 3.61 eV along c, 0.29 along b and 0.27 along a, with a root mean square of 2.09. The root-mean-square velocity is 9.32 × 10⁵ m/s. On their own k-mesh, these sums have 0.051 states per eV and atom at the Fermi level.", "The resistivity times λ is 43.0 × 10⁻¹⁶ Ω m² along c, 1600 along b and 1800 along a, with a harmonic mean of 123. A product of over 999 isn't given as a value, since it is only rough, and the k-mesh's noise can make it far too low.", "These figures aren't settled: between the two densest k-meshes that were used, the lowest, the middle and the highest plasma frequency differ by 0.15, 0.00 and 0.35 eV, and their root mean square by 9%.", "These figures fail our check of the slopes at some points, where the interpolated ones are about 16% too shallow.", "The remaining notes are on the crystal's structure and ground state.", "The crystal's relaxation moved far from the starting structure.", "The ground state's bands, in r²SCAN+rVV10, touch or overlap only slightly, and that functional can close a real gap."]}, "run_times": {"this_property": ["r²SCAN+rVV10 single point with band energies, 26 runs (20 atoms, 96 k-points): from 22 s (bands at 36 k-points) to 6.5 min (bands at 920 k-points) on 16 vCPUs (Intel Xeon), summing to 59 min.", "BoltzTraP2, band interpolation and Boltzmann transport, 5 runs (20 atoms, 4 bands): from 2 s (36 irreducible k-points) to 7 s (1,224 irreducible k-points) on 4 vCPUs, summing to 15 s.", "BoltzTraP2, band interpolation and Boltzmann transport, 2 runs (20 atoms, 4 bands): 40 s (3,440 irreducible k-points) and 4.7 min (9,197 irreducible k-points) on 32 vCPUs (AMD EPYC).", "Together these used 19 vCPU-hours."]}}